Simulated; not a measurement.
{"material": "amorphous SiO₂/largely crystalline HfO₂ with an oxide layer of 50% B and 50% Pa, at 3.6×10¹⁴ cations/cm²", "family": "thinner and thicker dipole layers between amorphous silica and largely crystalline hafnia", "design": {"dopant": "Pa", "codopant": "B", "share": 50, "cations": 4}, "added_cations_1e14_per_cm2": {"B": 1.81, "Pa": 1.81}, "method": "Learned potentials made this structure. NEP89 quenched the two films, and PET-MAD relaxed them, and then, with every mass set to 25 u, melted the middle of the stack at 5000 K, held it at 3200 K for 4.5 ps, cooled it to 1400 K in 9 ps and then to 100 K, and relaxed it. r²SCAN at 500 eV (PAW, Γ point, dipole correction) then relaxed it for up to 12 steps, towards 0.12 eV/Å. Atoms tagged 0 stayed where the potentials put them, and those tagged 2 moved as one body. The undoped stacks' and crystalline oxides' values were calculated beforehand in the DFT code, with the same PAW files. A threshold shift is the vacuum step of a blank, which is the same stack with a layer of HfO₂, less this stack's. The blank's layer has as many cations as this one. What HSE06 adds to the blank is taken from a blank with eight. No cell was tested for whether bonds still join the silica to the hafnia.", "check_against_measurements": "At this dose the method failed its check. With La, Al and Y, mean shifts from the blank were 0.165 V off, where predicting no shift gives 0.166, though the three came out in the measured order. From the stack with no layer, which wasn't the check's zero, they were 0.05 V off. The measured values were interpolated or scaled from other doses, and the other elements and quantities are unchecked at this one. No measured shift was compared for B. No measured shift was compared for Pa.", "limits": "There is no silicon channel, gate metal or fixed charge, and the layer was put at the interface by hand. The potentials have no explicit long-range electrostatics. PET-MAD's energies favour large dipoles more than r²SCAN's do, so it probably exaggerates differences between layers. The slab's free faces can set its gap. The melt's height is fixed by an assumed volume for each oxide, which the added thickness mostly repeats.", "note": "This is one small glass. Its step scatters from glass to glass by 0.6 to 1.2 V, depending on the layer, so only the mean of many is a prediction. A state's shares are as the DFT code divides it among the atoms, and another division would give other shares.", "zero_of_the_shifts": "The blank only adds HfO₂ to HfO₂, which should shift nothing, yet its vacuum step lies 0.21 ± 0.05 V from that of the stack with no layer, for an unknown cause. So the zero of these shifts is unsure by about that much, and those from the blank were mostly more negative than the measured ones.", "threshold_shift_of_all_cells_V": {"mean": -0.231, "standard_error": 0.065, "cells": 126, "mean_from_the_stack_with_no_layer": -0.014}, "r2SCAN": {"vacuum_step_hafnia_less_silica_eV": -1.162, "slab_gap_eV": 2.52, "highest_filled_state_shares": {"O": 0.94, "Si": 0.0, "Hf": 0.06, "B": 0.0, "Pa": 0.0}, "lowest_empty_state_shares": {"O": 0.1, "Si": 0.0, "Hf": 0.01, "B": 0.0, "Pa": 0.9}, "threshold_shift_V": -0.409, "largest_force_left_eV_per_angstrom": 0.087, "dopants": {"B": {"effective_coordination_number": 2.98, "oxygen_bond_angstrom": 1.381, "share_of_its_oxygens_on_Si": 0.17, "share_of_its_oxygens_on_Hf": 0.83}, "Pa": {"effective_coordination_number": 5.69, "oxygen_bond_angstrom": 2.201, "share_of_its_oxygens_on_Si": 0.18, "share_of_its_oxygens_on_Hf": 0.82}}, "Si_O_Si_bridges": 45, "oxygens_on_one_Si": 6, "O_O_bonds": 0}, "structure_from_the_learned_potentials": {"cell_angstrom": [10.5, 10.5, 28.0], "elements": "O O O O O Si Si O O O O O O O Si O O Si O O O Si Si Si Si O O Si O O O Si O Si O O O O O O O Si O O O Si O Si O O Si Si O O Si O Si O O Si Si O O O Si O Si O O Si O Si Hf Hf Hf Hf Hf O O O O Hf O O Hf O Hf Hf Hf O O O O Hf O Hf O O O O O O O O O O O O O O O Hf Hf O Hf O Hf O O O Hf O Hf O O O O Hf O Hf O Hf Hf Hf O O O O O O O O O Hf O O O B O B Pa O O O Pa O", "tags": "111011110011111000011110100010110000011011011000010000010010110001100001212121212122212122111222111222212211211212212212111122111111212212212211111111111111", "positions_angstrom": [[5.202, 0.262, 16.499], [2.077, 7.282, 10.289], [9.793, 4.888, 11.94], [6.349, 4.383, 5.807], [6.938, 9.058, 9.204], [2.869, 6.06, 10.964], [2.576, 4.346, 13.324], [2.432, 4.772, 10.018], [3.03, 7.819, 6.16], [0.044, 4.913, 8.538], [0.069, 0.454, 9.773], [7.718, 3.315, 12.19], [8.35, 0.289, 11.028], [4.419, 6.607, 11.021], [1.934, 9.962, 12.328], [4.617, 9.996, 6.328], [5.6, 1.878, 5.814], [1.66, 4.864, 8.594], [2.139, 3.711, 7.562], [2.358, 5.709, 12.458], [6.946, 8.775, 11.746], [6.288, 3.057, 11.471], [2.427, 8.656, 9.497], [7.954, 4.515, 6.072], [5.911, 5.971, 10.81], [3.749, 8.804, 8.509], [10.024, 2.492, 7.493], [2.183, 3.877, 5.941], [6.506, 2.548, 9.964], [4.959, 3.397, 7.887], [7.686, 0.357, 13.763], [9.214, 3.471, 11.492], [3.728, 3.622, 5.511], [8.817, 10.15, 6.208], [9.662, 0.844, 5.476], [1.021, 2.878, 5.346], [1.15, 9.013, 8.506], [5.353, 2.022, 12.299], [6.372, 6.435, 9.321], [2.187, 6.271, 7.999], [10.175, 2.438, 16.332], [3.796, 1.911, 11.781], [5.723, 0.973, 8.286], [9.313, 8.651, 10.045], [2.46, 9.606, 10.815], [6.803, 7.678, 8.359], [1.872, 5.429, 5.532], [10.202, 9.527, 8.99], [5.679, 7.827, 7.19], [2.966, 0.728, 12.537], [5.149, 3.364, 6.259], [10.038, 2.383, 5.866], [9.385, 9.998, 7.709], [8.171, 4.303, 7.687], [5.798, 0.552, 6.704], [3.952, 1.938, 10.119], [9.48, 3.697, 8.435], [8.848, 3.365, 5.326], [5.227, 9.479, 14.459], [4.233, 8.568, 6.995], [7.846, 9.303, 10.534], [9.131, 3.223, 9.912], [7.244, 10.468, 6.325], [8.555, 5.945, 5.555], [9.135, 7.288, 6.274], [3.091, 3.263, 12.264], [5.192, 2.262, 9.064], [8.223, 7.359, 7.633], [0.26, 7.228, 6.452], [1.817, 6.752, 6.488], [8.934, 8.699, 5.473], [9.919, 0.692, 11.225], [1.013, 1.418, 22.238], [5.028, 5.034, 18.574], [3.607, 3.168, 21.153], [6.987, 8.974, 13.708], [8.856, 6.668, 21.13], [3.524, 3.754, 18.855], [2.491, 4.917, 20.858], [9.795, 10.092, 18.687], [7.736, 4.919, 20.845], [1.667, 4.629, 18.578], [4.978, 3.172, 22.627], [7.42, 10.163, 22.663], [6.272, 1.417, 22.249], [9.728, 10.211, 15.344], [3.608, 6.67, 21.151], [6.313, 1.83, 17.09], [8.854, 10.168, 21.129], [2.164, 3.166, 22.674], [3.766, 9.993, 19.057], [6.444, 3.646, 18.021], [6.583, 6.772, 14.078], [6.273, 4.918, 22.247], [10.222, 3.168, 22.605], [1.017, 4.916, 22.24], [9.112, 3.87, 14.391], [6.913, 9.326, 18.346], [10.319, 4.924, 17.498], [5.017, 1.424, 20.668], [5.018, 8.418, 20.666], [7.421, 6.668, 22.661], [2.163, 6.669, 22.667], [10.422, 6.309, 14.682], [7.737, 8.418, 20.842], [10.264, 1.422, 20.648], [7.96, 5.525, 16.114], [4.87, 8.368, 16.52], [10.265, 8.422, 20.65], [6.871, 2.476, 15.416], [6.596, 6.344, 18.104], [6.274, 8.416, 22.245], [5.013, 8.652, 18.607], [7.421, 3.169, 22.663], [1.016, 8.419, 22.238], [4.098, 6.777, 19.031], [3.606, 10.171, 21.15], [4.977, 10.171, 22.622], [4.614, 5.425, 16.504], [2.162, 10.169, 22.671], [0.141, 7.902, 18.676], [1.501, 6.619, 18.887], [10.032, 1.735, 18.379], [7.462, 8.45, 15.767], [10.223, 6.669, 22.604], [4.977, 6.67, 22.626], [8.826, 3.179, 18.978], [6.324, 6.749, 16.073], [9.002, 8.095, 13.47], [0.199, 4.459, 15.553], [1.109, 2.743, 18.686], [8.308, 5.039, 18.036], [8.854, 3.169, 21.13], [8.461, 9.511, 17.154], [2.489, 1.421, 20.855], [10.265, 4.917, 20.652], [10.202, 8.193, 16.748], [2.492, 8.422, 20.857], [5.015, 4.923, 20.667], [8.131, 1.027, 17.151], [10.221, 10.174, 22.604], [7.736, 1.418, 20.852], [5.506, 4.443, 11.201], [0.061, 8.429, 14.656], [3.655, 4.733, 14.503], [2.268, 4.809, 16.503], [7.272, 6.134, 11.688], [3.481, 4.975, 15.831], [1.756, 8.936, 13.6], [5.068, 9.581, 15.8], [8.493, 5.871, 13.394], [9.989, 2.136, 12.013], [1.314, 3.761, 14.093], [9.049, 6.753, 18.991], [8.811, 1.679, 14.791], [0.33, 10.353, 12.27]]}, "structure_after_r2SCAN": {"cell_angstrom": [10.5, 10.5, 28.0], "elements": "O O O O O Si Si O O O O O O O Si O O Si O O O Si Si Si Si O O Si O O O Si O Si O O O O O O O Si O O O Si O Si O O Si Si O O Si O Si O O Si Si O O O Si O Si O O Si O Si Hf Hf Hf Hf Hf O O O O Hf O O Hf O Hf Hf Hf O O O O Hf O Hf O O O O O O O O O O O O O O O Hf Hf O Hf O Hf O O O Hf O Hf O O O O Hf O Hf O Hf Hf Hf O O O O O O O O O Hf O O O B O B Pa O O O Pa O", "tags": "111011110011111000011110100010110000011011011000010000010010110001100001212121212122212122111222111222212211211212212212111122111111212212212211111111111111", "positions_angstrom": [[5.489, 0.624, 16.47], [2.107, 7.341, 10.31], [9.85, 5.015, 11.811], [6.349, 4.383, 5.807], [6.938, 9.072, 9.193], [2.912, 6.103, 10.939], [2.814, 4.51, 13.367], [2.43, 4.807, 10.025], [3.03, 7.819, 6.16], [0.044, 4.913, 8.538], [0.099, 0.463, 9.759], [7.828, 3.372, 12.184], [8.402, 0.355, 10.994], [4.47, 6.608, 10.969], [2.042, 10.09, 12.272], [4.617, 9.996, 6.328], [5.6, 1.878, 5.814], [1.66, 4.864, 8.594], [2.139, 3.711, 7.562], [2.461, 5.807, 12.458], [6.976, 8.898, 11.744], [6.412, 3.084, 11.447], [2.438, 8.698, 9.49], [7.954, 4.515, 6.072], [5.98, 6.004, 10.82], [3.749, 8.804, 8.509], [10.024, 2.492, 7.493], [2.183, 3.877, 5.941], [6.586, 2.567, 9.934], [4.959, 3.397, 7.887], [7.955, 0.67, 13.701], [9.299, 3.565, 11.462], [3.728, 3.622, 5.511], [8.817, 10.15, 6.208], [9.662, 0.844, 5.476], [1.021, 2.878, 5.346], [1.15, 9.013, 8.506], [5.484, 2.048, 12.279], [6.432, 6.43, 9.321], [2.187, 6.271, 7.999], [10.417, 2.86, 16.251], [3.917, 2.025, 11.789], [5.723, 0.973, 8.286], [9.312, 8.67, 10.055], [2.523, 9.699, 10.766], [6.803, 7.678, 8.359], [1.872, 5.429, 5.532], [10.202, 9.527, 8.99], [5.679, 7.827, 7.19], [3.03, 0.869, 12.491], [5.149, 3.364, 6.259], [10.038, 2.383, 5.866], [9.385, 9.998, 7.709], [8.171, 4.303, 7.687], [5.798, 0.552, 6.704], [4.02, 2.038, 10.135], [9.48, 3.697, 8.435], [8.848, 3.365, 5.326], [5.474, 9.839, 14.424], [4.233, 8.568, 6.995], [7.858, 9.37, 10.505], [9.16, 3.208, 9.907], [7.244, 10.468, 6.325], [8.555, 5.945, 5.555], [9.135, 7.288, 6.274], [3.315, 3.4, 12.334], [5.247, 2.288, 9.061], [8.223, 7.359, 7.633], [0.26, 7.228, 6.452], [1.817, 6.752, 6.488], [8.934, 8.699, 5.473], [9.974, 0.756, 11.213], [1.471, 1.89, 22.161], [5.395, 5.456, 18.506], [4.065, 3.64, 21.076], [7.212, 9.303, 13.662], [9.313, 7.14, 21.052], [3.89, 4.208, 18.787], [2.949, 5.388, 20.78], [10.18, 10.542, 18.564], [8.194, 5.391, 20.768], [2.014, 5.08, 18.543], [5.436, 3.644, 22.549], [7.878, 10.634, 22.586], [6.73, 1.888, 22.172], [9.977, 10.584, 15.241], [4.066, 7.142, 21.073], [6.595, 2.225, 17.019], [9.311, 10.64, 21.052], [2.622, 3.637, 22.597], [4.176, 10.462, 18.986], [6.805, 4.048, 17.943], [6.874, 7.102, 14.066], [6.73, 5.39, 22.169], [10.68, 3.639, 22.528], [1.475, 5.387, 22.163], [9.36, 4.227, 14.296], [7.285, 9.794, 18.295], [10.665, 5.355, 17.453], [5.475, 1.896, 20.59], [5.476, 8.89, 20.589], [7.879, 7.14, 22.584], [2.621, 7.14, 22.589], [10.625, 6.626, 14.555], [8.195, 8.889, 20.765], [10.722, 1.893, 20.571], [8.315, 5.892, 16.069], [5.22, 8.728, 16.482], [10.723, 8.894, 20.573], [7.113, 2.822, 15.313], [6.976, 6.76, 18.061], [6.732, 8.887, 22.168], [5.402, 9.109, 18.543], [7.878, 3.641, 22.586], [1.474, 8.891, 22.16], [4.507, 7.221, 18.965], [4.064, 10.643, 21.072], [5.434, 10.643, 22.544], [4.93, 5.812, 16.43], [2.62, 10.64, 22.593], [0.538, 8.372, 18.582], [1.893, 7.089, 18.77], [10.4, 2.185, 18.276], [7.786, 8.836, 15.71], [10.681, 7.141, 22.527], [5.435, 7.141, 22.549], [9.214, 3.627, 18.911], [6.659, 7.122, 16.043], [9.171, 8.354, 13.373], [0.448, 4.825, 15.526], [1.483, 3.175, 18.538], [8.671, 5.478, 18.009], [9.312, 3.64, 21.053], [8.802, 9.932, 17.074], [2.947, 1.892, 20.778], [10.723, 5.388, 20.575], [10.532, 8.582, 16.653], [2.95, 8.893, 20.779], [5.473, 5.394, 20.59], [8.42, 1.439, 17.009], [10.679, 10.646, 22.526], [8.194, 1.889, 20.774], [5.628, 4.466, 11.192], [0.23, 8.752, 14.57], [3.93, 5.0, 14.472], [2.573, 5.241, 16.458], [7.317, 6.236, 11.72], [3.783, 5.348, 15.785], [1.956, 9.095, 13.562], [5.358, 9.948, 15.769], [8.715, 6.15, 13.318], [10.087, 2.224, 11.989], [1.584, 3.934, 14.191], [9.455, 7.219, 18.917], [9.05, 2.046, 14.702], [0.417, 10.434, 12.258]]}, "run_times": ["melt and quench of 2 cells with the learned potential PET-MAD, 64 runs (156 atoms): 2,902 to 4,770 s each on 4 vCPUs (AMD EPYC).", "r²SCAN relaxation, 127 runs (156 atoms): 248 to 3,036 s each on 16 vCPUs (AMD EPYC, Intel Xeon).", "HSE06 single point, 4 runs (156 atoms): 382 to 562 s each on 16 vCPUs (AMD EPYC)."]}